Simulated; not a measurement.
{"formula": "SrCa3Ir", "space_group": "C2/m", "property": "orbital make-up of the electronic states", "method": {"name": "r²SCAN, with Löwdin's projections of the states", "program": "our DFT code", "known_error": "In our tests on 61 crystals, our DFT code and VASP agreed within 0.05 eV on a centre and 1 point on a share nine times in ten, but another choice of orbitals often changes a share by 10 to 60% of itself, and typically moves a centre by 0.1 eV, or by 0.3 for an early metal's d and 0.7 for a metal's p."}, "notes": ["Our DFT code projects the states on free atoms' orbitals, made orthogonal by Löwdin's method, and our own script averages over energy, so counts and shares are approximate.", "A shell's centre is the mean energy of the middle 80% of its filled states, over all its element's atoms, and its marks are the means around their 10% and 90% points. Its count includes its share of the bonds, so a formally empty shell has one too.", "Energies are from the Fermi level, and states are counted down to −12 eV. A shell may have gaps between its marks, so its centre is a mean and needn't be a level. Weight in a distant band can pull a mark far out, and the centre too.", "Densities of states are of both spins, and are converged to about 5%, except beside narrow peaks and in dips. Those at the Fermi level are averaged over about 0.1 eV, so beside a steep edge they take in its tail.", "The rest of the states lies in shells that aren't named, such as most elements' outer s, or in no orbital, as between the atoms. Most metals' empty p shells aren't projected on, so their neighbours' counts and shares take in part of that weight.", "The empty d shells of Sr and Ca are projected on for the shares, and not for the counts.", "The d shells of Sr and Ca are wide enough to take in part of the neighbours' states, so their weight at the Fermi level can be too high.", "These states are calculated without spin–orbit coupling, which would split Ir 5d."], "structure": {"cell": {"a": 12.513, "b": 9.052, "c": 8.411, "beta": 131.89}, "sites": [["Sr", "4i", 0.0535, 0, 0.3506], ["Ca", "4i", 0.4477, 0, 0.7626], ["Ca", "8j", 0.2408, 0.3028, 0.8045], ["Ir", "4i", 0.2562, 0, 0.8873]], "relaxed_in": "r²SCAN", "starting_structure": "a calculated one from the Alexandria database"}, "values": {"filled_shells": {"Ir 5d": {"electrons_per_atom": 8.9, "centre_eV": -2.01, "lower_mark_eV": -2.3, "upper_mark_eV": -1.6}}, "states_at_the_fermi_level_per_eV_per_atom": 0.53, "mean_states_per_eV_per_atom_in_ranges_from_the_fermi_level": {"−1.5 to 0 eV": 0.52, "−0.3 to 0 eV": 0.44, "0 to 0.3 eV": 0.6, "0 to 1.5 eV": 0.98}, "shares_at_the_fermi_level_percent": {"Ca 3d": 38, "Sr 4d": 22, "Ir 5d": 7, "the rest": 33}, "states_at_the_fermi_level_per_eV_per_atom_of_its_element": {"Sr 4d": 0.59, "Ca 3d": 0.34, "Ir 5d": 0.19}}, "ground_state": {"method": "r²SCAN", "program": "our DFT code", "energy_above_hull_meV_per_atom": 16, "magnetic_order": "none"}, "notes_on_the_results": {"notes": ["Within 1.5 eV of the Fermi level the density of states, per eV and atom and averaged over about 0.1 eV, is highest (1.38) at +1.05 eV. Within 1.5 eV of the Fermi level it is lowest (0.36) at −1.20 eV."]}, "run_times": {"this_property": ["Our DFT code, r²SCAN single point with density of states, 2 runs (10 atoms, 6×6×6 k-mesh, 11×11×11 k-mesh for the density of states): 54 to 55 s each on 16 vCPUs (AMD EPYC).", "Of these, the runs added for the analysis of the shells (methods run: r²SCAN) used 15 vCPU-minutes.", "Of these, the runs added for the analysis of the Fermi level (methods run: r²SCAN) used 14 vCPU-minutes.", "A calculation may also rest on runs that weren't added for it."]}}